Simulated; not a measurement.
{"formula": "Ca2Bi10O17", "space_group": "P1", "property": "electronic permittivity and Born charges", "method": {"name": "HSE06 perturbation theory, with the ions held, on the structure from r²SCAN+rVV10", "program": "dft", "known_error": "In our tests of HSE06 on 19 crystals without moments, the electronic permittivity was typically 2% from the measured one, and at worst 35% too low."}, "notes": ["The indices and the reflectance, at normal incidence, hold well below the gap and above the vibrations, and the polarisability is by Clausius and Mossotti's relation. A single permittivity is a mean over directions, and the single index and the reflectance follow from the mean electronic permittivity. The principal indices are listed lowest first, and the birefringence is their spread.", "Tensors have x along a and y in the plane of a and b, and a Born tensor is that of the atom at its site's listed position, with a row for each direction of the field. An element's sites are numbered in the structure's order.", "The structure's stability wasn't tested in HSE06.", "The values leave out spin–orbit coupling.", "The remaining notes are on the crystal's structure and ground state.", "Without spin–orbit coupling, a wide gap in r²SCAN+rVV10 of an oxide of Bi is typically within about 10% of the measured edge of absorption.", "With spin–orbit coupling a gap in r²SCAN+rVV10 is usually too narrow, so it needn't be nearer the real one than the gap without."], "caution": "The crystal's structure or ground state is in some doubt; see the notes after the results.", "values": {"electronic_permittivity": 5.11, "refractive_index": 2.26, "principal_refractive_indices": [2.15, 2.29, 2.341], "birefringence": 0.192, "reflectance_below_the_gap": 0.15, "electronic_polarisability_Å3_per_formula_unit": 66.8, "electronic_permittivity_tensor": [[5.23, 0.09, 0.14], [0.09, 5.45, -0.09], [0.14, -0.09, 4.67]], "born_charges_e": [{"site": "Ca1", "mean": 2.53, "tensor": [[2.58, 0.1, 0], [0.01, 2.32, 0.32], [-0.19, 0.17, 2.69]]}, {"site": "Ca2", "mean": 2.55, "tensor": [[2.73, -0.1, -0.54], [0, 2.46, 0.26], [-0.27, -0.03, 2.47]]}, {"site": "Bi1", "mean": 3.5, "tensor": [[3.81, 0.95, 0.16], [0.48, 3.79, 0.72], [-0.36, 0.38, 2.92]]}, {"site": "Bi2", "mean": 3.84, "tensor": [[3.73, 0.82, 0.04], [0.79, 4.47, -0.53], [0.39, -0.42, 3.33]]}, {"site": "Bi3", "mean": 4.24, "tensor": [[3.89, -0.43, 0.45], [-0.37, 5.37, -0.76], [0.23, -0.59, 3.45]]}, {"site": "Bi4", "mean": 3.95, "tensor": [[4.5, 0.15, 0.53], [0.25, 4.72, 0.32], [0.02, 0.26, 2.62]]}, {"site": "Bi5", "mean": 4.22, "tensor": [[4.54, 0.36, 0.29], [0.32, 4.16, -0.11], [1.56, -0.32, 3.97]]}, {"site": "Bi6", "mean": 3.84, "tensor": [[4.14, 0.73, 0.12], [0.89, 4.8, -0.31], [-0.07, 0.15, 2.59]]}, {"site": "Bi7", "mean": 3.81, "tensor": [[3.42, -0.27, -0.27], [-0.17, 4.88, -0.25], [-0.18, -0.28, 3.14]]}, {"site": "Bi8", "mean": 3.39, "tensor": [[3.13, 0.17, 0.05], [0.33, 3.86, -0.75], [-0.18, -0.47, 3.18]]}, {"site": "Bi9", "mean": 4.08, "tensor": [[5.82, -0.51, -0.04], [-0.44, 3.89, 0.87], [-0.11, 0.28, 2.51]]}, {"site": "Bi10", "mean": 4.23, "tensor": [[4.25, -0.24, 0.53], [-0.44, 3.84, -0.46], [0.68, -0.4, 4.59]]}, {"site": "O1", "mean": -2.61, "tensor": [[-3.15, -0.69, -0.01], [-0.53, -3.29, -0.01], [-0.09, 0.18, -1.38]]}, {"site": "O2", "mean": -2.86, "tensor": [[-3.76, 0.34, -0.29], [0.44, -3.3, -0.35], [-0.03, -0.16, -1.52]]}, {"site": "O3", "mean": -2.95, "tensor": [[-3.01, -0.94, 0.11], [-0.63, -4.02, 0.11], [0.1, -0.09, -1.82]]}, {"site": "O4", "mean": -2.45, "tensor": [[-1.71, -0.43, 0.27], [-0.67, -2.93, -0.47], [0.02, -0.67, -2.72]]}, {"site": "O5", "mean": -2.3, "tensor": [[-2.34, 0.17, -0.43], [0.37, -1.53, 0.93], [-0.57, 0.62, -3.03]]}, {"site": "O6", "mean": -2.32, "tensor": [[-2.25, 0.36, -0.13], [0.65, -1.64, 0.41], [-0.68, 0.83, -3.07]]}, {"site": "O7", "mean": -2.5, "tensor": [[-1.91, -0.32, 0.07], [-0.37, -1.95, 0.47], [0.55, 0.41, -3.64]]}, {"site": "O8", "mean": -2.76, "tensor": [[-2.84, -1.13, 0.33], [-0.57, -3.86, -0.15], [0.45, -0.22, -1.56]]}, {"site": "O9", "mean": -2.58, "tensor": [[-3.24, -0.53, 0.53], [-0.7, -2.82, -0.52], [0.52, -0.3, -1.67]]}, {"site": "O10", "mean": -2.74, "tensor": [[-4.13, 0.14, -0.31], [0.55, -2.46, -0.03], [-0.11, -0.05, -1.63]]}, {"site": "O11", "mean": -2.73, "tensor": [[-2.89, -0.04, 0.96], [-0.53, -3.01, -0.23], [0.56, -0.24, -2.28]]}, {"site": "O12", "mean": -2.81, "tensor": [[-3.05, 1.24, 0.09], [0.62, -4.23, -0.38], [0.02, -0.12, -1.17]]}, {"site": "O13", "mean": -2.38, "tensor": [[-2.07, 0.43, -0.6], [0.6, -2.1, 0.92], [-0.61, 0.44, -2.97]]}, {"site": "O14", "mean": -2.39, "tensor": [[-2.45, -0.79, -0.7], [-0.95, -2.37, -0.61], [-0.36, 0.09, -2.33]]}, {"site": "O15", "mean": -2.46, "tensor": [[-2.14, 1.01, -0.66], [0.66, -3.04, 0.41], [-0.43, 0.44, -2.19]]}, {"site": "O16", "mean": -2.39, "tensor": [[-2.2, 0.4, -0.45], [0.36, -2.02, 0.28], [-0.75, 0.49, -2.97]]}, {"site": "O17", "mean": -2.96, "tensor": [[-3.39, -0.93, -0.1], [-0.93, -3.98, -0.1], [-0.09, -0.38, -1.51]]}]}, "structure": {"cell": {"a": 7.365, "b": 7.161, "c": 9.818, "alpha": 94.36, "beta": 103.15, "gamma": 104.34}, "sites": [["Ca", "1a", 0, 0, 0], ["Ca", "1a", 0.6227, 0.5106, 0.9799], ["Bi", "1a", 0.2355, 0.1349, 0.6963], ["Bi", "1a", 0.2123, 0.6278, 0.6357], ["Bi", "1a", 0.3117, 0.895, 0.3042], ["Bi", "1a", 0.4164, 0.4034, 0.3036], ["Bi", "1a", 0.5182, 1.0058, 1.0177], ["Bi", "1a", 0.6837, 0.1564, 0.6322], ["Bi", "1a", 0.7681, 0.6712, 0.6896], ["Bi", "1a", 0.8203, 0.8345, 0.3311], ["Bi", "1a", 0.9201, 0.3176, 0.2816], ["Bi", "1a", 1.1359, 0.518, 0.9833], ["O", "1a", 0.0316, 0.8154, 0.6373], ["O", "1a", 0.1451, 0.1606, 0.2268], ["O", "1a", 0.1579, 0.5546, 0.2726], ["O", "1a", 0.2424, 0.8179, 0.0822], ["O", "1a", 0.409, 0.4861, 0.1106], ["O", "1a", 0.2692, 0.1425, 0.9085], ["O", "1a", 0.3324, 0.6226, 0.8504], ["O", "1a", 0.3972, 0.9358, 0.6552], ["O", "1a", 0.5492, 0.3247, 0.7452], ["O", "1a", 0.5547, 0.7815, 0.3839], ["O", "1a", 0.5287, 0.1204, 0.2334], ["O", "1a", 0.7673, 0.5376, 0.3114], ["O", "1a", 0.7396, 0.8422, 0.1142], ["O", "1a", 0.7878, 0.2764, 0.0649], ["O", "1a", 0.8258, 0.0154, 0.7759], ["O", "1a", 0.8816, 0.6788, 0.9007], ["O", "1a", 0.9264, 0.4404, 0.6709]], "relaxed_in": "r²SCAN+rVV10", "starting_structure": "a calculated one from the Alexandria database"}, "ground_state": {"method": "r²SCAN+rVV10", "program": "dft", "energy_above_hull_meV_per_atom": 38, "magnetic_order": "none"}, "notes_on_the_results": {"notes": ["Light that passes straight through the layers has indices of 2.279 and 2.341, which differ by 0.062.", "The remaining notes are on the crystal's structure and ground state.", "The crystal's relaxation moved far from the starting structure.", "The ground state's band edges weren't searched for again with spin–orbit coupling, so its gap with that may be too wide."]}, "run_times": {"this_property": ["HSE06 single point (29 atoms, 12 k-points): 82 s on 16 vCPUs (Intel Xeon).", "HSE06 DFPT permittivity and Born charges with their ground state (29 atoms, 12 k-points, further k-points of its own for the field's response): 4.3 min on 32 vCPUs (Intel Xeon).", "Together these used 2.6 vCPU-hours."]}}